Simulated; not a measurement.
{"formula": "Cu2(SO4)3", "space_group": "R-3", "property": "band gap and magnetic moments under pressure", "method": {"name": "r²SCAN, from cells of slightly less and more volume with the shape and atoms relaxed, at 0 K", "program": "dft", "known_error": "In our tests of r²SCAN on nine mostly stiff crystals without moments, the gap's dE/d ln V was on average 1.0 eV from the measured one and its dE/dP 7 meV per GPa, though a soft crystal's error per GPa can be many times that, and those tests say nothing of a magnet's slopes."}, "notes": ["The remaining notes are on the crystal's structure and ground state.", "r²SCAN can choose the wrong magnetic order, or give one to a crystal that really has none."], "caution": "Some of these results are doubtful; see the notes after them.", "values": {"gap_slope_with_pressure_meV_per_GPa": 9.9, "gap_slope_with_log_volume_eV": -0.57, "least_direct_gap_slope_with_log_volume_eV": -1.8, "log_moment_slope_with_log_volume": 0.05, "hydrostatic_bulk_modulus_GPa": 57.5}, "structure": {"cell": {"a": 8.036, "c": 22.138}, "sites": [["Cu", "6c", 0, 0, 0.1449], ["Cu", "6c", 0, 0, 0.3448], ["S", "18f", 0, 0.2918, 0.2504], ["O", "18f", 0.0115, 0.2149, 0.1912], ["O", "18f", 0.0499, 0.8361, 0.0884], ["O", "18f", 0.0933, 0.8628, 0.3985], ["O", "18f", 0.0959, 0.8632, 0.7038]], "relaxed_in": "r²SCAN", "starting_structure": "a calculated one from the Materials Project"}, "ground_state": {"method": "r²SCAN", "program": "dft", "energy_above_hull_meV_per_atom": 38, "band_gap_eV": 0.69, "magnetic_order": "ferromagnetic"}, "notes_on_the_results": {"notes": ["With 2% less and more volume (steps of 0.02 in ln V), and the shape and atoms relaxed, in the same magnetic order, the pressure changes by +1.21 and −1.09 GPa, which is a bulk modulus of 57.5 GPa. Each 1% of volume changes a by 0.36% and c by 0.27%.", "The r²SCAN gap changes by +11 meV when squeezed and by −11 meV when stretched, so dE/d ln V is −0.57 eV and dE/dP is 9.9 meV per GPa.", "The least direct gap changes by +35 meV when squeezed and by −37 meV when stretched, so its dE/d ln V is −1.80 eV and its dE/dP is 31.3 meV per GPa.", "The integral of the spin density's size, which is 0.25 μB per atom, changes by −0.09% when squeezed and by +0.10% when stretched, so d ln m/d ln V is 0.05. The net moment doesn't change.", "A slope of under 1 eV in the volume is within the method's error, so even its sign is unsure.", "The remaining notes are on the crystal's structure and ground state.", "Learned potentials relaxed some other structures of this formula and put them higher, and DFT didn't calculate them, so one may still be lower.", "Without a U, the gap in r²SCAN of a compound with moments on an open d shell can be several times too narrow."]}, "run_times": {"this_property": ["r²SCAN relaxation in a fixed cell, 5 runs (34 atoms, 100 k-points, spin-polarised): from 24 s (1 step) to 74 s (6 steps) on 16 vCPUs, summing to 3.9 min.", "r²SCAN single point with band energies, 3 runs (34 atoms, 100 k-points, bands at 16 k-points, spin-polarised): 24 to 26 s each on 16 vCPUs (AMD EPYC), summing to 75 s.", "Together these used 82 vCPU-minutes."]}}